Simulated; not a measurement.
{"formula": "C12H13BF2O4", "space_group": "P-1", "property": "orbital make-up of the electronic states", "method": {"name": "r²SCAN+rVV10, with Löwdin's projections of the states", "program": "our DFT code", "known_error": "In our tests on 61 crystals, our DFT code and VASP agreed within 0.05 eV on a centre and 1 point on a share nine times in ten, but another choice of orbitals often changes a share by 10 to 60% of itself, and typically moves a centre by 0.1 eV, or by 0.3 for an early metal's d and 0.7 for a metal's p."}, "notes": ["Our DFT code projects the states on free atoms' orbitals, made orthogonal by Löwdin's method, and our own script averages over energy, so counts and shares are approximate.", "A shell's centre is the mean energy of the middle 80% of its filled states, over all its element's atoms, and its marks are the means around their 10% and 90% points. Its count includes its share of the bonds, so a formally empty shell has one too.", "Energies are from the valence-band top, and states are counted down to −12 eV. A shell may have gaps between its marks, so its centre is a mean and needn't be a level. Weight in a distant band can pull a mark far out, and the centre too.", "The shares of the highest filled and the lowest empty state are means over any states that are degenerate with them. Those within 0.3 eV can differ, since a flatter band nearby can outweigh that state.", "The rest of the states lies in shells that aren't named, such as most elements' outer s, or in no orbital, as between the atoms.", "The remaining notes are on the crystal's structure and ground state.", "In a crystal of molecules, the gap in r²SCAN+rVV10 was typically 35 to 45% narrower than by G₀W₀ in our tests."], "caution": "Some of these results are doubtful; see the notes after them.", "structure": {"cell": {"a": 6.678, "b": 8.466, "c": 11.406, "alpha": 82.01, "beta": 80.63, "gamma": 65.34}, "sites": [["C", "2i", -0.0044, 0.2271, 0.093], ["C", "2i", 0.0203, 0.3432, 0.1597], ["C", "2i", 0.1417, 0.1682, 0.9923], ["C", "2i", 0.2121, 0.1871, 0.4825], ["C", "2i", 0.1907, 0.4012, 0.123], ["C", "2i", 0.2527, 0.3236, 0.5336], ["C", "2i", 0.282, 0.656, 0.6969], ["C", "2i", 0.315, 0.2225, 0.9554], ["C", "2i", 0.3354, 0.341, 0.0226], ["C", "2i", 0.3682, 0.0206, 0.3129], ["C", "2i", 0.4707, 0.0349, 0.784], ["C", "2i", 0.4724, 0.1584, 0.8509], ["H", "2i", 0.0454, 0.2356, 0.4568], ["H", "2i", 0.137, 0.8166, 0.8807], ["H", "2i", 0.1166, 0.0812, 0.9408], ["H", "2i", 0.1458, 0.3577, 0.6173], ["H", "2i", 0.2416, 0.0695, 0.5425], ["H", "2i", 0.2116, 0.798, 0.6806], ["H", "2i", 0.2049, 0.4931, 0.1753], ["H", "2i", 0.2168, 0.4404, 0.4724], ["H", "2i", 0.3607, 0.5955, 0.614], ["H", "2i", 0.3478, -0.0188, 0.8031], ["H", "2i", 0.4049, 0.6141, 0.7599], ["H", "2i", 0.4247, 0.2761, 0.5517], ["H", "2i", 0.4691, 0.3836, -0.0056], ["B", "2i", 0.2148, 0.8163, 0.2841], ["O", "2i", 0.1106, 0.5955, 0.7398], ["O", "2i", 0.216, 0.9621, 0.3451], ["O", "2i", 0.3769, 0.7764, 0.1766], ["O", "2i", 0.3712, 0.1384, 0.375], ["F", "2i", 0.0046, 0.8678, 0.2524], ["F", "2i", 0.2671, 0.6707, 0.3643]], "relaxed_in": "r²SCAN+rVV10", "starting_structure": "a measured one from the Crystallography Open Database"}, "values": {"filled_shells": {"C 2p": {"electrons_per_atom": 2.7, "centre_eV": -5.1, "lower_mark_eV": -9.4, "upper_mark_eV": -1.4}, "H 1s": {"electrons_per_atom": 0.7, "centre_eV": -5.5, "lower_mark_eV": -10.0, "upper_mark_eV": -2.8}, "B 2p": {"electrons_per_atom": 0.9, "centre_eV": -7.77, "lower_mark_eV": -10.9, "upper_mark_eV": -4.7}, "O 2p": {"electrons_per_atom": 4.4, "centre_eV": -5.05, "lower_mark_eV": -9.8, "upper_mark_eV": -1.9}, "F 2p": {"electrons_per_atom": 5.5, "centre_eV": -4.81, "lower_mark_eV": -7.5, "upper_mark_eV": -3.3}}, "shares_within_0.3_eV_of_the_valence_band_top_percent": {"C 2p": 71, "O 2p": 25, "H 1s": 3, "the rest": 1}, "shares_within_0.3_eV_of_the_conduction_band_bottom_percent": {"C 2p": 74, "O 2p": 22, "H 1s": 1, "the rest": 3}, "shares_of_the_highest_filled_state_percent": {"C 2p": 76, "O 2p": 21, "H 1s": 2, "the rest": 1}, "shares_of_the_lowest_empty_state_percent": {"C 2p": 72, "O 2p": 24, "H 1s": 1, "the rest": 2}}, "ground_state": {"method": "r²SCAN+rVV10", "program": "our DFT code", "energy_above_hull_meV_per_atom": 172, "magnetic_order": "none"}, "notes_on_the_results": {"notes": ["What a shell has below the lowest energy that is counted, as in the 2s bands of N, O and F, is left out, so its count can be short. That limit may run through a band here, so the marks and centres of B 2p may depend on it.", "The remaining notes are on the crystal's structure and ground state.", "Its volume ends 9% smaller than in the measured structure from which it began. The calculation leaves out thermal and zero-point expansion."]}, "run_times": {"this_property": ["Our DFT code, r²SCAN+rVV10 single point with density of states (64 atoms, 48 k-points, 360-point k-mesh for the density of states): 2.5 min on 16 vCPUs (AMD EPYC)."]}}